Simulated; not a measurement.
{"material": "amorphous SiO₂/largely crystalline HfO₂ with an oxide layer of 75% Y and 25% La", "family": "dipole layers between amorphous silica and largely crystalline hafnia", "design": {"dopant": "Y", "codopant": "La", "share": 25}, "added_cations_1e14_per_cm2": {"La": 1.81, "Y": 5.44}, "method": "Learned potentials made this structure. NEP89 quenched the two films, and PET-MAD relaxed them, and then, with every mass set to 25 u, melted the middle of the stack at 5000 K, held it at 3200 K for 4.5 ps, cooled it to 1400 K in 9 ps and then to 100 K, and relaxed it. r²SCAN at 500 eV (PAW, Γ point, dipole correction) then relaxed it for up to 12 steps, towards 0.12 eV/Å. Atoms tagged 0 stayed where the potentials put them, and those tagged 2 moved as one body. The undoped stacks' and crystalline oxides' values were calculated beforehand in the DFT code, with the same PAW files. A threshold shift is the vacuum step of a blank, which is the same stack with a layer of HfO₂, less this stack's.", "check_against_measurements": "This method missed its check: for six elements, differences between mean shifts were 0.32 V off, where 0.25 was allowed and predicting no change gives 0.44. That supports a large change's direction, and not its size. The other quantities are unchecked. Measured with Y alone, in other stacks: −0.14 V for 0.1 nm of its oxide, and −0.22 V for 0.7 nm (Zheng et al., IEEE Transactions on Electron Devices, 2022).", "limits": "There is no silicon channel, gate metal or fixed charge, and the layer was put at the interface by hand. The potentials have no explicit long-range electrostatics. PET-MAD's energies favour large dipoles more than r²SCAN's do, so it probably exaggerates differences between layers. The slab's free faces can set its gap. The melt's height is fixed by an assumed volume for each oxide, which the added thickness mostly repeats.", "note": "This is one small glass. Its step scatters from glass to glass by 0.6 to 1.2 V, depending on the layer, so only the mean of many is a prediction. A state's shares are as the DFT code divides it among the atoms, and another division would give other shares.", "zero_of_the_shifts": "The blank only adds HfO₂ to HfO₂, which should shift nothing, yet its vacuum step lies 0.26 ± 0.05 V from that of the stack with no layer, for an unknown cause. So the zero of these shifts is unsure by about that much, and those from the blank were mostly more negative than the measured ones.", "threshold_shift_of_all_cells_V": {"mean": -0.357, "standard_error": 0.072, "cells": 128, "mean_from_the_stack_with_no_layer": -0.092}, "r2SCAN": {"vacuum_step_hafnia_less_silica_eV": -0.68, "slab_gap_eV": 4.495, "highest_filled_state_shares": {"O": 0.95, "Si": 0.01, "Hf": 0.02, "Y": 0.03, "La": 0.0}, "lowest_empty_state_shares": {"O": 0.4, "Si": 0.0, "Hf": 0.59, "Y": 0.0, "La": 0.0}, "threshold_shift_V": -1.097, "largest_force_left_eV_per_angstrom": 0.281, "dopants": {"La": {"effective_coordination_number": 5.62, "oxygen_bond_angstrom": 2.435, "share_of_its_oxygens_on_Si": 0.33, "share_of_its_oxygens_on_Hf": 0.67}, "Y": {"effective_coordination_number": 5.46, "oxygen_bond_angstrom": 2.276, "share_of_its_oxygens_on_Si": 0.33, "share_of_its_oxygens_on_Hf": 0.57}}, "Si_O_Si_bridges": 42, "oxygens_on_one_Si": 12, "O_O_bonds": 0}, "structure_from_the_learned_potentials": {"cell_angstrom": [10.5, 10.5, 30.0], "elements": "O O Si O Si Si Si O O O O Si O O O O O O O Si O Si O Si O Si Si O O Si O Si O O O O O Si O O Si O Si Si O O Si O O O O Si Si O O O Si O Si O O O O O O O O Si O Si Si O O O O O Hf O O Hf Hf Hf O O Hf O O O O O Hf O O Hf Hf Hf Hf O O O O O Hf O Hf O O O Hf O O O O O O O Hf Hf Hf Hf Hf O Hf Hf O O O O O O Hf O O Hf O O O Hf O O Hf O O O O Y O La O O Y O O O O O O Y Y La O O Y Y", "tags": "10101110010010010110101010010010010000111011101000000100111001110110001011212111111121122221121212111121122121122222111111212111111121111221111111111111111111111111", "positions_angstrom": [[3.375, 1.414, 10.209], [4.858, 1.587, 7.78], [4.955, 6.808, 9.642], [4.294, 5.002, 6.858], [0.462, 4.899, 11.964], [2.463, 0.978, 11.502], [9.535, 4.015, 14.443], [9.667, 4.363, 6.262], [8.791, 8.791, 8.406], [8.287, 4.896, 13.97], [9.619, 6.216, 7.926], [8.195, 3.984, 6.883], [4.158, 5.906, 10.725], [8.882, 0.385, 5.311], [7.023, 5.058, 6.527], [0.03, 4.467, 10.43], [2.601, 3.229, 6.046], [10.092, 10.458, 16.2], [8.864, 2.682, 10.75], [2.325, 1.642, 6.147], [5.408, 9.037, 12.544], [7.65, 1.052, 6.157], [2.551, 1.759, 12.929], [9.894, 7.629, 8.662], [6.099, 6.454, 12.566], [5.708, 5.776, 7.115], [1.197, 8.036, 6.386], [10.062, 6.203, 12.406], [0.794, 8.129, 7.984], [0.125, 5.529, 6.832], [5.89, 7.906, 10.36], [8.999, 10.402, 8.412], [2.305, 1.253, 7.75], [9.245, 0.938, 12.552], [0.942, 1.291, 5.405], [7.701, 0.554, 7.709], [5.988, 5.991, 8.702], [3.509, 1.893, 8.657], [7.436, 9.826, 14.153], [8.031, 7.916, 11.916], [3.48, 5.89, 12.196], [0.524, 9.231, 5.534], [6.368, 7.872, 11.909], [8.921, 10.301, 17.312], [3.267, 7.432, 12.744], [8.339, 3.732, 8.48], [3.778, 9.006, 12.852], [3.242, 3.494, 8.667], [4.696, 9.592, 7.223], [5.389, 7.23, 6.453], [7.774, 2.646, 6.104], [4.857, 0.524, 6.522], [4.173, 8.086, 7.131], [8.215, 5.434, 10.629], [3.883, 7.493, 8.624], [3.593, 0.827, 5.538], [8.96, 4.109, 9.974], [3.685, 9.407, 14.405], [8.989, 6.74, 11.304], [1.544, 5.079, 7.492], [6.196, 0.616, 5.624], [5.976, 1.333, 15.55], [2.015, 5.223, 11.986], [9.983, 7.425, 10.235], [0.556, 6.672, 5.766], [9.213, 0.282, 9.943], [2.937, 9.933, 11.807], [10.387, 0.167, 5.891], [2.803, 8.039, 6.27], [2.924, 4.26, 7.262], [9.707, 1.307, 11.065], [10.269, 0.291, 7.502], [4.891, 2.778, 21.438], [8.366, 1.073, 21.912], [5.982, 4.522, 22.865], [8.628, 6.811, 16.291], [1.707, 6.269, 23.842], [4.928, 6.285, 21.398], [1.97, 10.014, 18.191], [1.348, 6.259, 20.06], [6.31, 5.023, 13.951], [3.398, 1.074, 18.07], [7.705, 4.583, 18.031], [8.401, 8.037, 21.868], [9.392, 1.02, 23.62], [0.314, 0.851, 20.491], [2.957, 0.97, 20.122], [5.98, 1.022, 22.872], [8.178, 2.77, 23.966], [3.036, 8.02, 23.803], [6.87, 6.275, 22.247], [5.891, 6.927, 15.339], [6.019, 3.135, 13.347], [1.707, 9.766, 23.846], [3.973, 8.013, 21.986], [6.87, 2.771, 22.247], [1.23, 2.753, 20.184], [8.176, 6.264, 23.962], [0.336, 4.635, 20.572], [3.073, 4.332, 16.074], [3.758, 8.33, 16.762], [3.147, 8.039, 19.949], [9.394, 4.521, 23.607], [6.621, 7.712, 18.417], [10.431, 6.136, 16.907], [3.032, 1.018, 23.793], [10.455, 2.762, 22.904], [6.111, 4.386, 15.894], [6.87, 9.772, 22.25], [8.374, 4.414, 21.876], [9.831, 2.793, 19.329], [8.175, 9.766, 23.973], [10.454, 6.268, 22.906], [10.454, 9.766, 22.915], [5.979, 8.022, 22.874], [0.667, 4.515, 24.68], [3.962, 4.532, 21.941], [3.977, 1.019, 21.949], [6.785, 6.171, 17.031], [8.762, 4.496, 19.822], [3.374, 4.401, 18.07], [1.734, 5.854, 18.09], [9.392, 8.02, 23.616], [8.583, 8.008, 19.816], [3.034, 4.522, 23.792], [7.425, 2.709, 20.171], [2.052, 2.766, 18.397], [2.442, 9.699, 21.96], [7.837, 9.347, 16.624], [7.608, 6.245, 20.356], [4.622, 8.21, 18.514], [4.931, 9.756, 21.384], [0.666, 1.02, 24.689], [8.792, 1.082, 19.902], [2.812, 1.095, 16.104], [0.597, 9.712, 14.065], [2.962, 4.641, 20.101], [1.706, 2.767, 23.84], [0.666, 8.015, 24.687], [7.567, 9.786, 20.306], [1.472, 9.74, 20.084], [2.409, 6.365, 21.945], [0.333, 8.063, 20.345], [2.399, 2.779, 21.963], [0.856, 1.23, 11.118], [5.813, 9.59, 15.678], [4.652, 2.766, 17.989], [4.006, 2.651, 14.711], [9.524, 9.675, 18.712], [9.73, 6.301, 18.878], [1.863, 9.542, 15.966], [9.093, 2.483, 14.79], [10.395, 4.597, 15.668], [4.097, 5.074, 13.471], [0.875, 7.517, 15.894], [4.667, 6.035, 17.82], [8.19, 1.152, 17.871], [7.388, 1.458, 13.771], [6.706, 2.717, 17.32], [3.458, 6.49, 15.465], [4.917, 10.19, 18.048], [0.093, 3.787, 13.132], [0.426, 1.255, 13.959], [9.185, 8.726, 14.838]]}, "structure_after_r2SCAN": {"cell_angstrom": [10.5, 10.5, 30.0], "elements": "O O Si O Si Si Si O O O O Si O O O O O O O Si O Si O Si O Si Si O O Si O Si O O O O O Si O O Si O Si Si O O Si O O O O Si Si O O O Si O Si O O O O O O O O Si O Si Si O O O O O Hf O O Hf Hf Hf O O Hf O O O O O Hf O O Hf Hf Hf Hf O O O O O Hf O Hf O O O Hf O O O O O O O Hf Hf Hf Hf Hf O Hf Hf O O O O O O Hf O O Hf O O O Hf O O Hf O O O O Y O La O O Y O O O O O O Y Y La O O Y Y", "tags": "10101110010010010110101010010010010000111011101000000100111001110110001011212111111121122221121212111121122121122222111111212111111121111221111111111111111111111111", "positions_angstrom": [[3.406, 1.384, 10.196], [4.858, 1.587, 7.78], [4.971, 6.818, 9.63], [4.294, 5.002, 6.858], [0.424, 4.834, 11.876], [2.392, 0.955, 11.428], [9.458, 3.927, 14.262], [9.667, 4.363, 6.262], [8.791, 8.791, 8.406], [8.189, 4.677, 13.646], [9.619, 6.216, 7.926], [8.195, 3.984, 6.883], [4.188, 5.843, 10.645], [8.882, 0.385, 5.311], [7.023, 5.058, 6.527], [-0.023, 4.453, 10.34], [2.601, 3.229, 6.046], [9.937, 10.537, 16.029], [8.822, 2.668, 10.777], [2.325, 1.642, 6.147], [5.283, 9.047, 12.521], [7.65, 1.052, 6.157], [2.44, 1.72, 12.854], [9.894, 7.629, 8.662], [5.988, 6.526, 12.717], [5.708, 5.776, 7.115], [1.197, 8.036, 6.386], [10.057, 6.144, 12.372], [0.794, 8.129, 7.984], [0.125, 5.529, 6.832], [5.907, 7.871, 10.404], [8.999, 10.402, 8.412], [2.305, 1.253, 7.75], [9.353, 0.917, 12.536], [0.942, 1.291, 5.405], [7.701, 0.554, 7.709], [5.988, 5.991, 8.702], [3.509, 1.893, 8.657], [7.343, 9.834, 13.98], [7.997, 7.849, 11.996], [3.41, 5.823, 12.05], [0.524, 9.231, 5.534], [6.319, 7.89, 11.978], [8.771, 10.335, 17.132], [3.188, 7.364, 12.604], [8.339, 3.732, 8.48], [3.65, 8.955, 12.799], [3.242, 3.494, 8.667], [4.696, 9.592, 7.223], [5.389, 7.23, 6.453], [7.774, 2.646, 6.104], [4.857, 0.524, 6.522], [4.173, 8.086, 7.131], [8.159, 5.407, 10.645], [3.883, 7.493, 8.624], [3.593, 0.827, 5.538], [8.907, 4.079, 9.982], [3.523, 9.225, 14.384], [8.956, 6.703, 11.311], [1.544, 5.079, 7.492], [6.196, 0.616, 5.624], [5.879, 1.427, 15.344], [1.967, 5.171, 11.804], [9.928, 7.42, 10.24], [0.556, 6.672, 5.766], [9.149, 0.289, 9.942], [2.833, 9.895, 11.759], [10.387, 0.167, 5.891], [2.803, 8.039, 6.27], [2.924, 4.26, 7.262], [9.736, 1.303, 11.043], [10.269, 0.291, 7.502], [4.549, 2.784, 21.2], [8.015, 1.09, 21.69], [5.624, 4.529, 22.639], [8.294, 6.671, 15.95], [1.349, 6.275, 23.616], [4.582, 6.289, 21.165], [1.594, 10.092, 17.989], [1.035, 6.288, 19.858], [6.223, 4.756, 13.599], [3.034, 1.065, 17.817], [7.412, 4.579, 17.821], [8.026, 8.059, 21.635], [9.034, 1.027, 23.394], [0.012, 0.925, 20.333], [2.688, 0.97, 19.862], [5.622, 1.029, 22.646], [7.82, 2.776, 23.74], [2.678, 8.027, 23.577], [6.512, 6.281, 22.021], [5.535, 7.43, 15.605], [5.896, 2.938, 13.003], [1.349, 9.773, 23.62], [3.628, 8.024, 21.772], [6.512, 2.778, 22.021], [0.924, 2.824, 19.949], [7.818, 6.271, 23.736], [-0.006, 4.68, 20.369], [2.844, 4.385, 15.825], [2.947, 7.945, 16.845], [2.847, 8.018, 19.733], [9.036, 4.527, 23.381], [6.408, 7.74, 18.31], [10.102, 6.113, 16.727], [2.674, 1.025, 23.567], [10.097, 2.769, 22.678], [5.884, 4.544, 15.544], [6.512, 9.779, 22.024], [8.014, 4.402, 21.659], [9.523, 2.828, 19.109], [7.817, 9.773, 23.747], [10.096, 6.274, 22.68], [10.096, 9.773, 22.689], [5.621, 8.029, 22.648], [0.309, 4.522, 24.454], [3.617, 4.533, 21.727], [3.627, 1.025, 21.728], [6.58, 6.245, 16.892], [8.436, 4.518, 19.628], [3.035, 4.399, 17.82], [1.359, 5.751, 17.898], [9.034, 8.027, 23.39], [8.169, 8.034, 19.572], [2.676, 4.529, 23.566], [7.093, 2.724, 19.924], [1.743, 2.756, 18.144], [2.097, 9.719, 21.732], [7.773, 9.27, 16.477], [7.276, 6.23, 20.162], [4.241, 8.066, 18.262], [4.587, 9.761, 21.163], [0.308, 1.027, 24.463], [8.499, 1.114, 19.703], [2.376, 1.11, 15.809], [0.503, 9.643, 13.944], [2.618, 4.596, 19.876], [1.348, 2.774, 23.614], [0.308, 8.021, 24.461], [7.219, 9.833, 20.071], [1.088, 9.783, 19.872], [2.076, 6.352, 21.725], [0.057, 8.062, 20.149], [2.056, 2.776, 21.741], [0.866, 1.249, 10.862], [5.762, 9.642, 15.542], [4.324, 2.721, 17.578], [3.842, 2.635, 14.602], [9.319, 9.77, 18.588], [9.346, 6.362, 18.648], [1.638, 9.406, 15.871], [9.014, 2.432, 14.706], [10.25, 4.61, 15.467], [4.042, 4.948, 13.257], [0.329, 7.606, 15.772], [4.444, 5.961, 17.693], [7.923, 1.147, 17.638], [7.377, 1.411, 13.562], [6.461, 2.734, 17.116], [3.463, 6.503, 15.208], [4.466, 10.028, 17.559], [0.083, 3.703, 13.019], [0.422, 1.202, 14.178], [9.092, 8.668, 14.629]]}, "run_times": ["melt and quench of 2 cells with the learned potential PET-MAD, 64 runs (164 atoms): 2,254 to 5,238 s each on 4 vCPUs (AMD EPYC, Intel Xeon).", "r²SCAN relaxation, 128 runs (164 atoms): 128 to 759 s each on 16 vCPUs (AMD EPYC, Intel Xeon).", "HSE06 single point, 4 runs (164 atoms): 476 to 512 s each on 16 vCPUs (AMD EPYC)."]}